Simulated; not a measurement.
{"formula": "K5AuP2", "space_group": "P6_3/mmc", "property": "point defect", "of": {"defect": "Ba on Au's site"}, "method": {"name": "r²SCAN+rVV10 supercell at one k-point, searched from several starting structures in PBEsol, corrected for its size, and set against HSE06's band edges", "program": "VASP 6.6.1, with our DFT code for the band edges and the permittivity, and pydefect 0.10.1 for the correction"}, "notes": ["Charges from +1 to −1 were calculated, in a supercell of 48 atoms whose images lie 9.7 Å apart. There, at one mean-value k-point, away from Γ, VASP relaxed twelve defect structures with PBEsol, and then, with r²SCAN+rVV10, the best at each charge that the defect held. A relaxation stops, often at its first step in the second functional, once it is predicted to gain under 4 meV more in the first or 8 meV in the second, and that gain is counted. One that runs out of steps may have up to 50 meV left. The size correction (after Kumagai and Oba) uses a static permittivity of 7.5 to 19.8 by axis."], "caution": "Some of these results are doubtful; see the notes after them.", "values": {"host_band_gap_eV": 1.23, "stable_charges": [1, 0], "further_charges_may_be_stable": true, "transition_levels": [{"charges": "+1/0", "above_valence_band_eV": null, "below_conduction_band_eV": null}], "formation_energy_with_fermi_level_at_valence_band_top_eV": {"+1": 0.95, "0": null}, "formation_energy_with_fermi_level_in_mid_gap_eV": 1.57, "growth_for_these_energies": {"favours_the_defect": "most", "chemical_potentials_from_elements_at_0_K_eV": {"Ba": -1.3, "Au": -1.03}, "in_equilibrium_with": ["elemental K", "solid K₃P from the Materials Project", "solid KBaP from our own calculations"]}, "unpaired_electrons": {"+1": 0, "0": 1}}, "structure": {"cell": {"a": 5.597, "c": 18.645}, "sites": [["K", "2c", "1/3", "2/3", 0.25], ["K", "4e", 0, 0, 0.1466], ["K", "4f", "1/3", "2/3", 0.049], ["Au", "2d", "1/3", "2/3", 0.75], ["P", "4f", "1/3", "2/3", 0.6221]], "relaxed_in": "r²SCAN+rVV10", "starting_structure": "a measured one from the Crystallography Open Database"}, "ground_state": {"method": "r²SCAN+rVV10", "program": "our DFT code", "energy_above_hull_meV_per_atom": 0, "magnetic_order": "none"}, "notes_on_the_results": {"notes": ["Aligned by the mean electrostatic potential, HSE06's valence-band top lies 0.28 eV below r²SCAN+rVV10's, and its conduction-band bottom 0.13 eV above r²SCAN+rVV10's, whose gap is 0.83 eV with the supercell's settings. These values leave out spin–orbit coupling, which hardly changes the ground state's gap. Unless it is said below, a deep level stays put while those edges move, so its depth changes by that edge's shift.", "It isn't known whether the defect can turn negative.", "At a charge of +1, it has 2 P at 3.12 Å and 5 K at 3.58 to 3.71 Å, where Au had 2 P at 2.38 Å and 5 K at 3.23 to 3.76 Å, and lies 2.0 Å off the site, and one K atom has moved 2.4 Å towards the defect's site. At a charge of 0 the defect has the localised electron. 29% of its orbital is on one Ba, with 37% in all on four K nearby. The Ba's 2 bonds to P, of 3.12 Å, shorten by between 0.05 and 0.08 Å. The angle between those two bonds opens from 94° to 104°.", "The following capture's numbers are only for information, and aren't settled, since the energy of one of its two charges isn't. At a charge of 0 the defect can capture a hole from the valence-band top, which frees 1.02 eV. The atoms then move, by 4.5 amu^½ Å in mass-weighted distance, and give 0.30 eV to phonons, so the emission peaks at 0.72 eV. Of that relaxation, 0.14 eV is the correction for the cell's size, mostly for the ions' polarisation beyond it. The motion and its forces are only those within the cell. By the forces that set off that motion, the phonons' mean energy is 20 meV, and so the Huang–Rhys factor is 15. That makes the band 0.18 eV wide at half its height in the cold, and 0.30 eV at 300 K. The two states' parabolas cross 0.43 eV up, which is the classical barrier to capture without light. Any error in HSE06's gap passes into these energies.", "At a charge of 0 the electron is loosely trapped. In our tests such ones came out up to 1.1 eV deeper than in HSE06, so that charge's energy and levels aren't settled.", "These numbers aren't settled, and are only for information. With the Fermi level at the valence-band top, the formation energy came out at 1.98 eV at a charge of 0. A localised carrier's energy is from an orbital of the distorted cell without it, and moves with its band edge from r²SCAN to HSE06. Counted from the valence-band top, the runs put the level (+1/0) at 1.02 eV.", "With the Fermi level at the valence-band top, the formation energy is 4.23 eV at a charge of −1. By these runs that charge is never stable, and in a larger cell the defect may not keep it.", "At a charge of +1 it has moved so far that it is really an interstitial beside a vacancy. Only the nearest neighbours are listed, so longer bonds may be left out.", "The remaining notes are on the crystal's structure and ground state.", "At its size, the gap in r²SCAN+rVV10 is typically 20 to 40% too narrow, by our tests, and can be under half the real one."], "on_the_method": {"known_error": "Twenty donors' levels were 0.15 eV from measured ones on average, but the seven deeper than 0.1 eV were 0.4 off and the worst 1.4; formation energies were 0.5 eV off for Schottky and Frenkel pairs, nearly all in halides, and a like calculation of neutral oxygen vacancies was 0.8 eV off."}}, "run_times": {"this_property": ["Our DFT code, r²SCAN single point, 2 runs (16 atoms): 14 s (32 k-points) and 22 s (98 k-points) on 4 vCPUs (AMD EPYC).", "Our DFT code, r²SCAN single point with band energies (16 atoms, 72 k-points, bands at 47 k-points): 10 s on 16 vCPUs (AMD EPYC).", "Our DFT code, r²SCAN single point with band energies (16 atoms, 72 k-points, bands at 8 k-points): 22 s on 4 vCPUs (AMD EPYC).", "Our DFT code, HSE06 single point with band energies (16 atoms, 50 k-points, bands at 1 k-point): 73 s on 32 vCPUs (AMD EPYC).", "Our DFT code, r²SCAN single point with band energies (16 atoms, 54 k-points, bands at 4 k-points): 12 s on 4 vCPUs (AMD EPYC).", "Our DFT code, r²SCAN DFPT Γ-point phonons, permittivity and Born charges with their ground state (16 atoms, 72 k-points, further k-points of its own for the field's response): 91 s on 16 vCPUs (AMD EPYC).", "Our DFT code, r²SCAN DFPT Γ-point phonons with their ground state (16 atoms, 243 k-points): 1.7 min on 16 vCPUs (AMD EPYC).", "pydefect, finite-size charge corrections, 15 runs: 2 to 3 s each on 4 vCPUs (AMD EPYC), summing to 41 s.", "Its runs, timed or not, include those on the perfect crystal, and any on an element, but not those behind its hull of competing phases."]}}